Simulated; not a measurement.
{"formula": "BN2H7", "space_group": "Pbcn", "property": "Bader charges", "method": {"name": "r²SCAN+rVV10, with Bader's analysis of the density", "program": "our DFT code", "known_error": "In our tests on over 100 crystals, our DFT code's and VASP's mean charges of an element differed by 0.01 e in the median, and by about 0.3 e at most, in perchlorates, where our DFT code's match a calculation with all the electrons."}, "notes": ["Sites are numbered by element in the order of the structure's list, and are given only where an element's atoms differ by 0.05 e or more.", "A Bader charge is not an oxidation state: in a salt it's usually smaller, and in an alloy it also counts how the atoms share the space.", "Our own script averages the atoms' charges, and gives any maximum of the density on a bond between two like atoms of a non-metal or metalloid to those atoms.", "The remaining notes are on the crystal's structure and ground state.", "In a crystal of molecules, the gap in r²SCAN+rVV10 was typically 35 to 45% narrower than by G₀W₀ in our tests."], "structure": {"cell": {"a": 12.808, "b": 4.861, "c": 9.343}, "sites": [["B", "8d", 0.108, 0.1253, 0.1013], ["N", "8d", 0.1379, 0.1169, 0.9372], ["N", "8d", 0.1562, 0.3883, 0.8792], ["H", "8d", 0.035, 0.2848, 0.114], ["H", "8d", 0.0802, 0.0206, 0.88], ["H", "8d", 0.0824, 0.1084, 0.6338], ["H", "8d", 0.0928, 0.5031, 0.9075], ["H", "8d", 0.155, 0.3729, 0.7703], ["H", "8d", 0.1833, 0.204, 0.1683], ["H", "8d", 0.2077, 0.011, 0.9218]], "relaxed_in": "r²SCAN+rVV10", "starting_structure": "a measured one from the Crystallography Open Database"}, "values": {"mean_charges_e": {"B": 1.93, "N": -0.87, "H": -0.03}, "charges_of_unlike_sites_e": {"N1": -0.98, "N2": -0.75, "H1": -0.65, "H2": 0.43, "H3": -0.64, "H4": 0.4, "H5": 0.42, "H6": -0.64, "H7": 0.49}, "mean_basin_volumes_Å3": {"B": 3.1, "N": 12.5, "H": 6.4}}, "ground_state": {"method": "r²SCAN+rVV10", "program": "our DFT code", "energy_above_hull_meV_per_atom": 247, "magnetic_order": "none"}, "notes_on_the_results": {"notes": ["The remaining notes are on the crystal's structure and ground state.", "Its volume ends 7% smaller than in the measured structure from which it began. The calculation leaves out thermal and zero-point expansion."]}, "run_times": {"this_property": ["Our DFT code, r²SCAN+rVV10 single point with Bader charges (80 atoms, 72 k-points): 14 s on 16 vCPUs (AMD EPYC)."]}}